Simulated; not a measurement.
{"formula": "K2Hg3Sn2S8", "space_group": "Aea2", "property": "Bader charges", "method": {"name": "r²SCAN+rVV10, with Bader's analysis of the density", "program": "our DFT code", "known_error": "In our tests on over 100 crystals, our DFT code's and VASP's mean charges of an element differed by 0.01 e in the median, and by about 0.3 e at most, in perchlorates, where our DFT code's match a calculation with all the electrons."}, "notes": ["Sites are numbered by element in the order of the structure's list, and are given only where an element's atoms differ by 0.05 e or more.", "A Bader charge is not an oxidation state: in a salt it's usually smaller, and in an alloy it also counts how the atoms share the space.", "Our own script averages the atoms' charges, and gives any maximum of the density on a bond between two like atoms of a non-metal or metalloid to those atoms.", "The values leave out spin–orbit coupling.", "The remaining notes are on the crystal's structure and ground state.", "The gap in r²SCAN+rVV10 is typically 20 to 30% too narrow, by our tests."], "values": {"mean_charges_e": {"K": 0.84, "Hg": 0.57, "Sn": 1.6, "S": -0.82}, "charges_of_unlike_sites_e": {"S1": -0.75, "S2": -0.79, "S3": -0.81, "S4": -0.93}, "mean_basin_volumes_Å3": {"K": 20.9, "Hg": 25.1, "Sn": 17.6, "S": 31.1}}, "structure": {"cell": {"a": 19.596, "b": 9.959, "c": 8.32}, "sites": [["K", "8b", 0.1203, 0.213, 0], ["Hg", "4a", 0, 0, 0.3497], ["Hg", "8b", 0.2448, 0.4648, 0.1837], ["Sn", "8b", 0.1315, 0.2188, 0.5017], ["S", "8b", 0.0275, 0.2308, 0.3432], ["S", "8b", 0.124, 0.0163, 0.6608], ["S", "8b", 0.1331, 0.4212, 0.6614], ["S", "8b", 0.2308, 0.2158, 0.343]], "relaxed_in": "r²SCAN+rVV10", "starting_structure": "a measured one from the Crystallography Open Database"}, "ground_state": {"method": "r²SCAN+rVV10", "program": "our DFT code", "energy_above_hull_meV_per_atom": 1, "magnetic_order": "none"}, "run_times": {"this_property": ["Our DFT code, r²SCAN+rVV10 single point with Bader charges (30 atoms, 50 k-points): 39 s on 16 vCPUs (AMD EPYC)."]}}